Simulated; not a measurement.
{"formula": "ZnZr4N3", "space_group": "P6_3/mmc", "property": "optical response and colour of a metal", "method": {"name": "r²SCAN", "program": "dft", "known_error": "In our tests on 21 metals, its reflectance near 633 nm missed the measured one by 4 percentage points in the median, but by 19 to 28 in copper, TiN and AuAl₂, and in an earlier test by 38 in VN."}, "notes": ["The spectrum is that of independent particles, without local fields or spin–orbit coupling. The free electrons' damping isn't calculated, but taken as 0.1 eV. The transitions between bands are smeared by 0.1 eV, and their lifetimes, which would smooth peaks and dips, are left out.", "A reflectance is a flat surface's at normal incidence, and the colour is that of its mirror reflection in daylight. They and ε are means over polarisations. The film is free-standing and has that mean ε, and the sunlight is AM1.5G. The sphere is far smaller than the wavelength, and a value for a range is a mean over photon energy. The dip is the lowest clear local minimum from 390 to 750 nm, and its place is only rough.", "The lowest plasmon is taken as the first energy at which ε₁ rises through zero with an ε₂ under 2, or under 5 if that zero is sharp. The strongest peak of energy loss can lie far higher. Over 8 eV ε₁ often grazes zero, so the plasmon can be many eV wide, and another zero could have counted. Its energy hasn't been tested against measurement."], "structure": {"cell": {"a": 3.258, "c": 24.582}, "sites": [["Zn", "2c", "1/3", "2/3", 0.25], ["Zr", "4e", 0, 0, 0.1584], ["Zr", "4f", "1/3", "2/3", 0.0554], ["N", "2a", 0, 0, 0], ["N", "4f", "1/3", "2/3", 0.6074]], "relaxed_in": "r²SCAN", "starting_structure": "a calculated one from the Open Quantum Materials Database"}, "values": {"unscreened_plasma_energy_of_free_electrons_eV": 3.17, "least_unscreened_plasma_energy_over_polarisations_eV": 2.73, "polarisation_of_plasmon_and_onset": "across c", "lowest_plasmon_eV": 14.89, "interband_onset_eV": null, "reflectance_percent": {"450 nm": 57, "550 nm": 59, "633 nm": 58, "650 nm": 58}, "permittivity_at_633_nm": {"ε1": -3.4, "ε2": 18}, "dip_in_reflectance": {"wavelength_nm": 580, "reflectance_percent": 57}, "interband_ε2": {"0.5 eV": 58, "0.75 eV": 58, "1 eV": 56, "1.25 eV": 39, "1.5 eV": 25, "2 eV": 18, "3 eV": 6.6, "5 eV": 5.8}, "plasmonic_quality_−ε1/ε2_at_633_nm": 0.19, "colour_CIELAB": {"L*": 82, "a*": -5, "b*": 2, "C*": 6}, "sunlight_absorbed_by_an_opaque_piece_percent": 37, "daylight_through_a_10_nm_film_percent": 23, "width_of_hyperbolic_range_eV": 0.0, "absorption_of_a_small_sphere_in_water_um2_per_um3": {"400 to 700 nm": 23, "700 to 1350 nm": 4.5}, "mean_interband_ε2_from_800_to_2500_nm": 47}, "ground_state": {"method": "r²SCAN", "program": "dft", "energy_above_hull_meV_per_atom": 62, "magnetic_order": "none"}, "notes_on_the_results": {"notes": ["The free electrons' plasma energy is 3.17 eV (3.4 across c and 2.7 along c). The plasmon is given for light polarised across c, where the crystal conducts best. That polarisation's ε₁ first rises through zero at 0.47 eV, but with an ε₂ of 63 that is too damped to count as a plasmon. The lowest zero that is sharp, or has little loss, is the plasmon at 14.89 eV.", "Up to 8 eV, the mean ε₂ of the transitions between bands has a local peak of 7.9 at 6.1 eV. For light polarised across c, the ε₂ of the transitions between bands is already over 1 at 0.3 eV, the lowest energy that is looked at, so no onset is given. A clear window, in which it stays under 1 just above the plasmon, is looked for only where the plasmon lies under 5 eV.", "At 633 nm, by axis, ε is −6.7 + 16i across c and 3.1 + 23i along c. Depending on the polarisation, it reflects 60% across c and 54% along c, a contrast of 6 points.", "Between 0.5 and 5 eV, a small sphere of it in water absorbs with its most prominent peak at 3.84 eV, where its cross-section for each volume is 60 μm² per μm³ and ε is −0.85 + 5.6i for the polarisation that absorbs most. The sphere's plasmon needs ε₁ near −3.5 and a small ε₂.", "From 1.76 eV to 2.22 eV, ε₁ is negative for one polarisation and positive for another, and that is the widest of several such stretches. But to count as hyperbolic it has to be larger in size than ε₂ in both, and no such range is 0.05 eV wide. Within that stretch it comes nearest at 2.08 eV, where ε is −6.0 + 15i across c and 4.1 + 25i along c."]}, "run_times": {"this_property": ["r²SCAN single point with independent-particle optics (16 atoms, 338 k-points, 110 empty bands): 24 min on 4 vCPUs (AMD EPYC)."]}}